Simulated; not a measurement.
{"property": "how strain changes a hop's barrier", "host": "quartz-type GeO2", "formula": "GeO2", "defect": "an interstitial Pd", "symbol": "Pd_i", "method": "Plane-wave PAW DFT, in a supercell of 126 sites with one k-point away from Γ, Gaussian smearing of 0.01 eV and no symmetry, at 0 K and without vibrations, dispersion or spin–orbit coupling. The starts are the lowest form and the highest saddle of the lowest path for long-range travel that a search with elastic bands had found in r²SCAN, without strain and with an older build. r²SCAN relaxed the atoms to 0.005 eV/Å without strain, and to 0.01 at each strain of the series. The saddle, to twice those forces, came from a minimum-mode search that tested its curvature and order once but not its ends, and was mostly followed by relaxations across that mode and our own Newton steps along it. HSE06 and PBEsol each moved the atoms again, without strain. Each method has its own lattice and elastic constants, and its cutoff's middle is 570 eV in r²SCAN, 510 eV in HSE06 and 510 eV in PBEsol. Each relaxed cell was searched for lower electronic states. A strained one starts from the unstrained structure and magnetic order, so another form may come lower under strain. Dipoles come from the stress less the perfect supercell's, averaged over the defect's own symmetry. Charged formation energies have Kumagai and Oba's correction, with r²SCAN's static permittivity and its slope in the strain. Their dipoles take the band edge's own slope, in place of the program's estimated offset. A barrier is a plain difference of energies.", "known_error": "This kind missed its check against measurements. The main methods missed five measured migration volumes, all small, by 93% of their mean size on average. Only one was in a host with a gap, germanium, where r²SCAN has the right sign but over twice the size. No saddle's anisotropy was checked. A migration volume can depend on the supercell's size, mostly in oxides and Ge. In r²SCAN a larger supercell changed 13 of 77 migration volumes by over 10% and 0.5 Å³, with a median of 19% among those. Ten of them were among the 32 in oxides, and two among the five in Ge.", "definitions": "Strain and stress are positive in tension. The conventional cell's a lies along x and its b in the plane of x and y, and tensors are listed as xx, yy, zz, yz, xz and xy. The elastic dipole is minus the formation energy's slope in the strain, with the atoms' chemical potentials fixed. The relaxation volume is that energy's slope in the pressure, where 1 Å³ is 6.24 meV/GPa. It's the crystal's change of volume at a fixed number of sites. An atom's listed neighbours are only its nearest, and may leave out bonds that are over about a tenth longer. A charged defect's values depend on where its electrons go, and have the Fermi level tied to the valence band's top unless they name the conduction band. Where a strain splits either edge, dipoles and slopes take its mean. The barrier is the saddle's energy over the lowest form's, which needn't lie beside it, and leaves out the defect's formation. The migration dipole is the saddle's less the mean over the lowest form's orientations, and a positive migration volume means that pressure raises the barrier. Under biaxial strain the crystal is a film on the named plane with a free face, and under uniaxial stress a bar along the named direction with free sides, both by linear elasticity. Slopes are for the printed orientation under each equivalent plane or direction. The series takes at each sign the one that lowers the energy most, as if the defect could turn, and does so for the form and the saddle separately, so it gives the easiest copy of this hop, which needn't be enough for long-range travel. The barrier's slopes hold only while a strain splits the lowest form's orientations by less than kT.", "notes": ["Another saddle on the path lay within 0.15 eV of this one, and could become the highest under strain.", "This charge needn't be the stable one at a given Fermi level.", "Without strain, one such path runs only along one line, or any equivalent one, and the search found none as low that spreads further."], "host_crystal": {"space_group": "P3_121", "a_b_c_Å": {"r²SCAN": [4.987, 4.987, 5.675], "HSE06": [5.066, 5.066, 5.698], "PBEsol": [4.989, 4.989, 5.691]}, "volume_per_atom_Å3": {"r²SCAN": 13.58, "HSE06": 14.07, "PBEsol": 13.63}, "bulk_modulus_GPa": {"r²SCAN": 40, "HSE06": 37, "PBEsol": 36}, "elastic_constants_in_r²SCAN_GPa": {"C11": 62, "C12": 24, "C13": 25, "C33": 111, "C44": 34, "C66": 19}, "band_gap_eV": {"r²SCAN": 4.22, "HSE06": 5.51, "PBEsol": 3.38}, "gap_under_pressure_meV_per_GPa": {"r²SCAN": 41.7, "HSE06": 56.0, "PBEsol": 31.1}}, "lowest_form": {"charge": 2, "net_spin_μB": 0, "structure_in_r²SCAN": {"point_group_within_0.1_Å": "2", "in_words": "One Pd lies between the sites, with 2 O at 2.00 Å, 2 O at 2.20 to 2.21 Å and 2 Ge at 2.83 Å. The host's other largest moves are O by 0.53 Å and O by 0.52 Å.", "nearest_atoms_Å": ["Pd 0.00 0.00 0.00", "O 1.72 0.88 0.53", "O -1.62 -1.05 -0.52", "O -1.13 -0.11 1.89", "O 0.67 0.94 -1.88", "Ge -2.61 -0.56 0.94", "Ge 1.79 1.99 -0.92"]}, "Bader_charges_and_volumes_in_r²SCAN": "Pd +0.97 e and 15.4 Å³; the perfect host's Ge +2.56 e and 7.6 Å³; the perfect host's O -1.28 e and 16.6 Å³", "elastic_dipole_eV": {"r²SCAN": [3.4, 0.0, 2.1, 0.7, 1.1, 3.0], "HSE06": [2.6, -0.6, 0.9, 0.6, 1.1, 2.8], "PBEsol": [2.9, -0.1, 1.9, 0.6, 1.0, 2.6]}, "relaxation_volume_Å3": {"r²SCAN": 7.1, "HSE06": 4.2, "PBEsol": 6.6}, "relaxation_volume_with_the_Fermi_level_at_the_conduction_band_Å3": {"r²SCAN": 20.4, "HSE06": 22.1, "PBEsol": 16.6}}, "saddle": {"charge": 2, "net_spin_μB": 0, "structure_in_r²SCAN": {"point_group_within_0.1_Å": "1", "in_words": "One Pd lies between the sites, with 4 O at 2.00 to 2.14 Å and 2 Ge at 2.65 to 2.69 Å. The host's other largest moves are O by 0.43 Å, Ge by 0.37 Å, O by 0.37 Å and O by 0.35 Å.", "nearest_atoms_Å": ["Pd 0.00 0.00 0.00", "O -1.48 -0.95 0.95", "O 1.90 0.04 -0.77", "O 1.04 -0.80 1.62", "O -1.16 1.76 -0.39", "Ge 2.24 -1.37 0.36", "Ge -0.54 -0.78 2.51", "O 1.61 -2.81 -0.30"]}, "Bader_charges_and_volumes_in_r²SCAN": "Pd +0.95 e and 15.7 Å³", "elastic_dipole_eV": {"r²SCAN": [3.4, 3.1, 6.8, -1.7, 1.3, -0.8], "HSE06": [1.2, 1.1, 4.6, -1.5, 1.6, -1.3], "PBEsol": [3.1, 2.8, 6.3, -1.5, 1.2, -0.5]}, "relaxation_volume_Å3": {"r²SCAN": 15.5, "HSE06": 7.8, "PBEsol": 15.5}, "relaxation_volume_with_the_Fermi_level_at_the_conduction_band_Å3": {"r²SCAN": 28.8, "HSE06": 25.8, "PBEsol": 25.5}}, "hop": {"largest_moves_between_its_ends": "Pd by (0.0, 1.2, 0.9) Å", "barrier_eV": {"r²SCAN": 0.89, "HSE06": 0.82, "PBEsol": 0.83}, "migration_dipole_eV": {"r²SCAN": [1.7, 1.4, 4.7, -1.7, 1.3, -0.8], "HSE06": [0.2, 0.1, 3.7, -1.5, 1.6, -1.3], "PBEsol": [1.7, 1.4, 4.4, -1.5, 1.2, -0.5]}, "migration_volume_Å3": {"r²SCAN": 8.5, "HSE06": 3.7, "PBEsol": 9.0}, "slopes_of_the_barrier": {"meV_per_%_of_biaxial_strain": {"(0 0 1)": {"r²SCAN": -11, "HSE06": 14, "PBEsol": -11}}, "meV_per_%_of_strain_under_uniaxial_stress": {"[1 0 0]": {"r²SCAN": -5, "HSE06": 6, "PBEsol": -5}, "[1 1 0]": {"r²SCAN": 7, "HSE06": 17, "PBEsol": 3}, "[0 1 0]": {"r²SCAN": -12, "HSE06": -8, "PBEsol": -8}}}, "classical_rates_with_an_assumed_prefactor_of_1e13_per_s": {"at_400_°C": {"log10_of_hops_per_s": {"r²SCAN": 6.3, "HSE06": 6.9, "PBEsol": 6.8}, "factor_at_1_GPa_of_pressure": {"r²SCAN": 0.4, "HSE06": 0.67, "PBEsol": 0.38}, "range_of_the_methods_in_decades": 0.6}}}, "agreement_of_the_methods": "Each of the defect's volumes and slopes has 3 methods. Of the 8 that aren't close to zero, they differ on the sign of 1 (the biaxial slope for the barrier on (0 0 1)), and their range is a median 45% of the largest size.", "series_in_r²SCAN": {"hydrostatic_pressure": {"volume_change_%": [-1.5, 0.0, 1.5], "pressure_GPa": [0.62, 0.0, -0.58], "lowest_form": {"mean_distance_from_Pd_to_its_4_nearest_O_Å": [2.1, 2.103, 2.106]}, "saddle": {"mean_distance_from_Pd_to_its_4_nearest_O_Å": [2.063, 2.069, 2.076]}, "barrier_eV": [0.927, 0.894, 0.864]}, "biaxial_strain_on_(0 0 1)": {"strain_%": [-2.0, -1.0, 0.0, 1.0, 2.0], "stress_GPa": [-1.6, -0.77, 0.0, 0.72, 1.4], "volume_change_per_unit_strain": 1.54, "lowest_form": {"mean_distance_from_Pd_to_its_4_nearest_O_Å": [2.098, 2.1, 2.103, 2.106, 2.109]}, "saddle": {"mean_distance_from_Pd_to_its_4_nearest_O_Å": [2.054, 2.062, 2.069, 2.077, 2.086]}, "barrier_eV": [0.925, 0.907, 0.894, 0.886, 0.885]}, "uniaxial_stress_along_[1 0 0]_unless_another_is_named": {"strain_%": [-1.0, 0.0, 1.0], "stress_GPa": [-0.51, 0.0, 0.51], "volume_change_per_unit_strain": 0.52, "lowest_form": {"direction": ["[0 1 0]", null, "[1 0 0]"], "mean_distance_from_Pd_to_its_4_nearest_O_Å": [2.101, 2.103, 2.103]}, "saddle": {"direction": ["[1 1 0]", null, "[0 1 0]"], "mean_distance_from_Pd_to_its_4_nearest_O_Å": [2.066, 2.069, 2.072]}, "barrier_eV": [0.932, 0.894, 0.904]}}, "run_times": ["r²SCAN relaxation and search for lower states of the perfect supercell, in the DFT code (126 atoms): 163 s on 8 vCPUs (AMD EPYC).", "r²SCAN relaxation and search for lower states, in the DFT code (127 atoms): 444 s on 8 vCPUs (AMD EPYC 9755).", "r²SCAN relaxations and searches for lower states under strain of the perfect supercell, in the DFT code, 5 runs (126 atoms): 282 to 510 s each on 8 vCPUs (AMD EPYC).", "r²SCAN relaxations and searches for lower states under strain, in the DFT code (127 atoms): 3,113 s on 8 vCPUs (AMD EPYC 9755).", "r²SCAN saddle search and search for lower states, in the DFT code (127 atoms): 1,112 s on 8 vCPUs (AMD EPYC 9755).", "r²SCAN saddle searches and searches for lower states under strain, in the DFT code (127 atoms): 4,451 s on 8 vCPUs (AMD EPYC 9755).", "HSE06 relaxation and search for lower states of the perfect supercell, in the DFT code (126 atoms): 28 s on one H200.", "HSE06 relaxation and search for lower states, in the DFT code (127 atoms): 41 s on one H100.", "HSE06 saddle search and search for lower states, in the DFT code (127 atoms): 54 s on one H100.", "PBEsol relaxation and search for lower states of the perfect supercell, in the DFT code (126 atoms): 83 s on 8 vCPUs (AMD EPYC).", "PBEsol relaxation and search for lower states, in the DFT code (127 atoms): 127 s on 8 vCPUs (AMD EPYC 9755).", "PBEsol saddle search and search for lower states, in the DFT code (127 atoms): 228 s on 8 vCPUs (AMD EPYC 9755)."]}